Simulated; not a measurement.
{"formula": "NiFeTe", "space_group": "P-3m1", "property": "one free layer's structure and bands, and the energy to peel it off the crystal", "method": {"name": "r²SCAN+rVV10", "program": "dft", "known_error": "Layers with moments or a Hubbard U are all but untested against measurement, and in our tests of r²SCAN+rVV10 on others its exfoliation energies lay within the wide scatter of measurements for three crystals and 35% under the one measurement for a fourth, and of gapless layers only graphene has been compared, whose work function it put 0.3 eV too low."}, "notes": ["The layer's values leave out spin–orbit coupling.", "The free layer keeps the order of spins that it has within the crystal, and no other was tried.", "r²SCAN can give a metal moments that the real one lacks, so the layer's may be false, and so may the bands that it has with them.", "The shortest contact between the crystal's layers is Te–Te.", "The layer was relaxed with about 14 Å of vacuum between its images, keeping its symmetry, and wasn't tested for distortions or unstable vibrations. Its cell is converged to about 0.3% by its stress, with any steps made between relaxations in fixed cells.", "The space group and the ground state are the bulk crystal's, as are the sizes of the errors in the later notes, though their warnings about the method hold for the layer too.", "The remaining notes are on the crystal's structure and ground state.", "r²SCAN+rVV10 can give a metal moments that are too large, or that the real one lacks, and can choose the wrong order."], "structure": {"free_layer": {"layer_group_in_its_standard_setting": "p-3m1", "cell": {"a": 4.009, "b": 4.009, "gamma": 120.0}, "columns": ["element", "x", "y", "height_Å", "moment_within_its_sphere_μB"], "atoms": [["Ni", 0.0, 0.0, -1.233, 0.41], ["Ni", 0.0, 0.0, 1.233, 0.41], ["Fe", 0.3333, 0.6667, -0.43, 2.88], ["Fe", 0.6667, 0.3333, 0.43, 2.88], ["Te", 0.6667, 0.3333, -2.273, -0.01], ["Te", 0.3333, 0.6667, 2.273, -0.01]], "relaxed_in": "r²SCAN+rVV10"}, "bulk_crystal": {"cell": {"a": 4.009, "c": 7.663}, "sites": [["Ni", "2c", 0, 0, 0.1608], ["Fe", "2d", "1/3", "2/3", 0.0571], ["Te", "2d", "1/3", "2/3", 0.7017]], "relaxed_in": "r²SCAN+rVV10", "starting_structure": "a calculated one from the Alexandria database"}}, "values": {"exfoliation_energy_meV_per_Å2": 27.7, "exfoliation_energy_meV_per_atom": 64, "layer_band_gap_eV": 0.0, "layer_states_at_fermi_level_per_eV_per_atom": 0.55, "layer_work_function_eV": 4.18, "layer_magnetic_order": "ferromagnetic", "layer_net_moment_μB_per_formula_unit": 3.18, "layer_thickness_between_outermost_nuclei_Å": 4.55, "layer_strain_when_freed_percent": 0.0, "layer_spacing_in_the_crystal_Å": 7.66, "shortest_contact_between_layers_Å": 3.86}, "ground_state": {"method": "r²SCAN+rVV10", "program": "dft", "energy_above_hull_meV_per_atom": 28, "magnetic_order": "ferromagnetic"}, "run_times": {"this_property": ["r²SCAN+rVV10 single point, 5 runs (6 atoms, 1,764 k-points, spin-polarised): 15 to 56 s each on 16 vCPUs (AMD EPYC), summing to 2.5 min.", "r²SCAN+rVV10 single point, 2 runs (6 atoms, 196 k-points, spin-polarised, cell with vacuum): 22 to 23 s each on 4 vCPUs (AMD EPYC).", "r²SCAN+rVV10 relaxation in a fixed cell, 2 runs (6 atoms, 196 k-points, spin-polarised, cell with vacuum, 4 steps): 10 to 11 s each on 16 vCPUs (AMD EPYC).", "r²SCAN+rVV10 single point with band energies (6 atoms, 196 k-points, bands at 115 k-points, spin-polarised, cell with vacuum): 13 s on 16 vCPUs (AMD EPYC).", "Together these used 53 vCPU-minutes."]}}